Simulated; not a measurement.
{"step": "H2* + Br* → HBr* + H*", "face": "C54-TiSi₂(111)", "about": "Part of a network of reactions for the thermal atomic layer deposition of TiSi2 on itself. The slab was cut from the crystal at rev-vdW-DF2's lattice (a = 4.805, b = 8.267, c = 8.541 Å), and is 6.9 Å thick, with its lowest 42% of atoms held and Si outermost. In rev-vdW-DF2 it had the lowest surface energy of 26 endings of 9 low-index faces that aren't polar, each in its smallest cell, at chemical potentials midway between those of the film's equilibria with its two neighbouring solids. In rev-vdW-DF2's tests of this slab with Cl, CO and an adatom, a finer k-mesh than the energies' moved an energy of adsorption by up to 0.01 eV (1.1%), a wider cell (where the site was the same) by 0.006 eV (0.5%), and more held layers by 0.04 eV (3.5%), where the percentages are of those energies' mean size. The film is taken to be this form of the crystal, though it may grow in another, or be amorphous.", "method": "Plane-wave PAW DFT in our DFT code. rev-vdW-DF2 made the structures and vibrations, from starts that learned potentials proposed, and r²SCAN+rVV10, optB88-vdW and RPBE are single points on those structures. optB88-vdW is close kin to rev-vdW-DF2, so their agreement shows little, and RPBE has no dispersion, so it binds large fragments too weakly. A star marks what is adsorbed. Each fragment is alone in its cell on a clean face, where a film that grows is crowded and rough. Energies are electronic, with no zero-point energy unless they say so. The slab is Ti24Si48, with its lowest 30 atoms held, in a cell of 1.36 nm² by 22.5 Å, with a dipole correction. Its k-mesh is 2×2 shifted for structures and 3×3 for energies, which are extrapolated from a Gaussian smearing of 0.2 eV. Each energy had a search for lower electronic states. rev-vdW-DF2's also tested for a magnet, and the other methods have spin only where it found one. Wavenumbers are with the slab held still, so by the reduced mass the stretch of a bond to one of its atoms is too low, by up to about half where that atom is much the lighter. Reactants and products are each at their lowest found, and apart, from runs that aren't among those timed here. For a metal complex that any cycle doses, a whole silane, H2, O2, O3 and N2O, that is only among the forms in which it lands from the gas. Atoms count as bonded within 1.22 times the sum of their covalent radii plus 0.1 Å, and hollows of different stacking aren't told apart.", "search": "The learned potential PET-MAD began 18 scans and 40 guesses with the bonds half made, and refined the lowest, which it also tried at 24 other places. Another learned potential climbed from 32 copies of the lowest tops. DFT tried 3 of the lowest paths, and a lower one may exist. Moves between sites and conformers are taken to be faster than the step. One calculator jumped between all these structures, which is the likely cause of any warning on its trajectory's energy.", "known_errors": ["Against 15 barriers of small molecules on Ru, Rh, Ir and NiAl, derived from measurements (three are those of functionals that match molecular beams, one of them RPBE), the mean absolute error was 0.41 eV (46% of the mean size) in rev-vdW-DF2, 0.50 (55%) in r²SCAN+rVV10, 0.35 (39%) in optB88-vdW and 0.16 (18%) in RPBE. On average rev-vdW-DF2 put the 7 from the gas 0.56 eV (77%) too low, the 5 splittings on the surface 0.29 eV (31%) too low and the 3 recombinations 0.28 eV (22%) too high. In rev-vdW-DF2, 29 differences between them of over 0.2 eV (0.87 on average) were 58% off, and 86% had the right sign. So rev-vdW-DF2 missed our pass mark (0.2 eV and 25%, with differences under 50% off and 85% right in sign). RPBE met it. Trends between faces are barely tested. No measured case had a halogen, a precursor or a large ligand, or was on Mo or a silicide.", "A random 162 steps were searched again on PET-MAD alone, about three times as hard and from another seed. In rev-vdW-DF2 its top was over 0.1 eV lower (about 14% of a typical barrier) in 24, and that much higher in 11. Only 10 of the lower ones were converged saddles that lead to the products, and those were at most 0.5 eV lower.", "As a test of the program alone, VASP made r²SCAN+rVV10 single points on the same structures for 1099 steps of smaller fragments without spin. Its barriers differed from our DFT code's by a mean 0.004 eV (0.6% of their mean size), and by at most 0.03."], "outcome": "The top is a saddle that was converged on DFT's forces, with a negative curvature along its mode. DFT relaxations from its two sides gave the structures before and after it. Those could stop at 0.05 eV/Å, so either may be a shelf and no true minimum. It's the highest point of a path of several stages, not all of which DFT followed.", "top_above_the_reactants_eV": {"rev-vdW-DF2": 0.94, "r²SCAN+rVV10": 0.96, "optB88-vdW": 1.0, "RPBE": 0.97, "range": "0.06 eV, 6% of their mean size (0.06 eV without RPBE)"}, "reaction_energy_eV": {"rev-vdW-DF2": 0.71, "r²SCAN+rVV10": 0.69, "optB88-vdW": 0.74, "RPBE": 0.72, "range": "0.05 eV, 7% of their mean size (0.05 eV without RPBE)", "signs": "agree"}, "rates": {"about": "By transition-state theory, at kT/h over the highest in free energy of the top and the two sides, with no tunnelling, diffusion or count of equivalent paths. Where two fragments meet, a constant is per site, and is to be multiplied by both coverages. The adsorbate's atoms vibrate harmonically on a rigid slab, with imaginary modes and those under 50 cm⁻¹ raised to that, which understates the entropy of what is loosely bound.", "°C": [200, 300, 400], "forward": {"rev-vdW-DF2_zero_point_change_to_the_top_eV": -0.03, "rev-vdW-DF2_prefactor_over_the_top_at_300_°C_per_s": "8.9e+09", "log10_rate_constant_per_s": {"rev-vdW-DF2": [0.4, 2.0, 3.0], "r²SCAN+rVV10": [0.2, 1.8, 2.9], "optB88-vdW": [-0.2, 1.4, 2.6], "RPBE": [0.0, 1.6, 2.7], "range": [0.6, 0.6, 0.4], "range_without_RPBE": [0.6, 0.6, 0.4]}}, "backward": {"rev-vdW-DF2_zero_point_change_to_the_top_eV": -0.08, "rev-vdW-DF2_prefactor_over_the_top_at_300_°C_per_s": "1.5e+12", "log10_rate_constant_per_s": {"rev-vdW-DF2": [10.6, 10.9, 11.1], "r²SCAN+rVV10": [10.1, 10.5, 10.8], "optB88-vdW": [10.3, 10.6, 10.9], "RPBE": [10.3, 10.6, 10.9], "range": [0.5, 0.4, 0.3], "range_without_RPBE": [0.5, 0.4, 0.3]}}}, "in_rev-vdW-DF2": {"apart": {"H2*": "no bond to the slab", "Br*": "Br to 1 Si and 1 Ti", "HBr*": "no bond to the slab", "H*": "H to 1 Si and 1 Ti"}, "along_the_path": {"before": {"eV_against_the_top_on_the_structures_mesh": -0.88, "parting_H1–H2_Å": 0.84, "forming_H1–Br3_Å": 3.06, "bonded": "H to 1 Ti (×2); Br to 1 Si"}, "top": {"eV_against_the_top_on_the_structures_mesh": 0.0, "parting_H1–H2_Å": 1.09, "forming_H1–Br3_Å": 1.65, "bonded": "H to 1 Ti; Br to 1 Si"}, "after": {"eV_against_the_top_on_the_structures_mesh": -0.16, "parting_H1–H2_Å": 1.69, "forming_H1–Br3_Å": 1.45, "bonded": "H to 1 Si and 1 Ti"}}, "at_the_top": {"bonds_to_the_slab_Å": {"H2–Ti(s)": [1.9], "Br3–Si(s)": [2.9]}, "own_bonds_Å": {"H1–Br3": 1.65}, "bader_charge_e": -0.53, "bader_charges_e": {"H1": 0.19, "H2": -0.37, "Br3": -0.35}, "work_function_eV": {"clean": 4.68, "with_it": 4.98}, "d_band_centre_of_the_bonded_atoms_when_clean_eV": 1.13, "largest_move_of_a_slab_atom_Å": 0.09, "wavenumbers_cm-1": "476i 23 70 106 585 635 784 934 1359", "structure_Å": "H1 0.00 0.00 1.47; H2 -0.06 -0.69 0.63; Br3 0.44 1.02 2.69; Ti(s) -0.87 0.01 -0.94; Si(s) 0.35 2.20 0.05"}}, "run_times": ["a search for a fragment's poses with the learned potential PET-MAD (74 atoms): 124 s on 16 vCPUs (AMD EPYC).", "a search for a step's saddles with the learned potential PET-MAD (75 atoms): 844 s on 16 vCPUs (AMD EPYC).", "rev-vdW-DF2 search for a saddle and its ends in our DFT code, with the learned potential PET-MAD choosing the steps, 2 runs (75 atoms): 99 to 667 s each on 16 vCPUs (AMD EPYC).", "rev-vdW-DF2 relaxation of a slab in our DFT code (72 atoms): 25 s on 16 vCPUs (AMD EPYC).", "rev-vdW-DF2 single point on a slab in our DFT code, with a search for lower electronic states, 3 runs (72 to 75 atoms): 15 to 273 s each on 16 vCPUs (AMD EPYC).", "r²SCAN+rVV10 single point on a slab in our DFT code, with a search for lower electronic states, 2 runs (72 to 75 atoms): 68 to 108 s each on 16 vCPUs (AMD EPYC).", "optB88-vdW single point on a slab in our DFT code, with a search for lower electronic states, 2 runs (72 to 75 atoms): 23 to 35 s each on 16 vCPUs (AMD EPYC).", "RPBE single point on a slab in our DFT code, with a search for lower electronic states, 2 runs (72 to 75 atoms): 31 to 35 s each on 16 vCPUs (AMD EPYC).", "searches for saddles and their ends with a learned potential, and not DFT (75 atoms): 26 s on one shared H100.", "rev-vdW-DF2 force constants of an adsorbate by finite differences in our DFT code (75 atoms): 219 s on 16 vCPUs (AMD EPYC)."]}